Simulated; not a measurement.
{"formula": "LiBa3Ru2O9", "space_group": "Cmcm", "property": "surface energy and band edges", "of": {"face": "(0 0 1)", "termination": "half a plane of Li, with BaO3 at 1.22 Å beneath it as cut"}, "method": {"name": "r²SCAN on a slab, with HSE06 for the band edges that are marked so", "program": "dft", "known_error": "Magnets with a gap are untested, and on ten faces of other crystals ionisation energies were on average 0.8 eV too low in r²SCAN and 0.4 eV off in HSE06, and up to 1.7 and 1.1 too low."}, "notes": ["The slab was started in the crystal's magnetic order, and no other was tried at the face.", "The band edges given are the crystal's own.", "The surface stress is rough: in our test on one face of a metal, it went from 0.8 to 1.9 N/m with the mesh and the thickness.", "The moments are sizes, for each element's outermost atoms, however deep those lie. Each is within a sphere whose radius is about 0.4 of its atom's shortest bond, so a change in that bond at the face changes the value by that alone.", "The cut leaves half of one plane on each side, and a face that ends in a whole plane can have very different values.", "The cut breaks 20.6 Ba–O (2.82 to 3.01 Å) and 10.3 Li–O (2.08 to 2.20 Å) bonds per nm², for the two new faces together.", "The slab's atoms weren't shaken in DFT, so any distortion that orders the orbitals at the face may have been missed. In our tests with a U on six faces whose ions have a choice of orbitals, shaking lowered two surface energies, by 12 and 23%.", "The slab is bare and stoichiometric. A learned potential (PET-OMat) chose its cut and starting positions, from which r²SCAN relaxed it, with its middle held. A reconstruction may have been missed.", "The remaining notes are on the crystal's structure and ground state.", "r²SCAN can choose the wrong magnetic order, or give one to a crystal that really has none."], "caution": "Some of these results are doubtful; see the notes after them.", "structure": {"cell": {"a": 5.774, "b": 10.067, "c": 14.117}, "sites": [["Li", "4a", 0, 0, 0], ["Ba", "4c", 0, 0.0129, 0.25], ["Ba", "8f", 0, 0.325, 0.5905], ["Ru", "8f", 0, 0.3452, 0.1514], ["O", "4c", 0, 0.4952, 0.25], ["O", "8f", 0, 0.1854, 0.083], ["O", "8g", 0.2212, 0.2692, 0.25], ["O", "16h", 0.2418, 0.4207, 0.0856]], "relaxed_in": "r²SCAN", "starting_structure": "a measured one from the Crystallography Open Database", "slab": {"atoms": 120, "thickness_A": 28.2, "surface_cell": {"a": 5.77, "b": 10.07, "gamma": 90.0}}}, "values": {"surface_energy_J_per_m2": 0.59, "ionisation_energy_eV": 4.21, "electron_affinity_eV": 4.03, "ionisation_energy_hse06_eV": 4.62, "electron_affinity_hse06_eV": 4.09, "work_function_eV": 4.1, "gap_at_face_eV": 0.0, "tensile_surface_stress_averaged_over_directions_N_per_m": 0.0, "outer_atoms_move_out_from_slab_middle_A": {"Li": -0.54}, "moment_within_spheres_of_topmost_atoms_μB": {"Ru": {"least": 0.83, "greatest": 1.17}}, "their_moment_within_spheres_in_the_crystal_μB": {"Ru": 1.13}}, "ground_state": {"method": "r²SCAN", "program": "dft", "energy_above_hull_meV_per_atom": 0, "magnetic_order": "antiferromagnetic", "kind_of_order_is_decided_in_this_method": false}, "notes_on_the_results": {"notes": ["The slab has next to no gap. That may be because its faces have states of their own, but also because its d or f electrons have filled other orbitals than in the crystal, so all its values are doubtful.", "HSE06 was run on a mesh that is coarse for a slab with no gap, so its band edges are less sure.", "Another cut of this face gives 0.59 J/m², as the mean of its two sides.", "The remaining notes are on the crystal's structure and ground state.", "The crystal's relaxation began in space group P6_3/mmc with 30 atoms in the primitive cell, and didn't keep that symmetry.", "The magnetic order is undecided, since the states that were compared may fill their orbitals differently.", "Against the structure on which the magnetic orders were first compared, the lowest one's relaxation shifts atoms by up to 0.13 Å.", "Without a U, the gap in r²SCAN of a compound with moments on an open d shell can be several times too narrow.", "The ground state leaves out spin–orbit coupling, which is strong on Ru, and can change or remove the moments, and with them the order and any gap."]}, "run_times": {"this_property": ["The learned potential PET-OMat, first guess at the structure, which DFT may not use (60 atoms): 18 s on 4 vCPUs (AMD EPYC).", "The learned potential PET-OMat, screening and relaxations of candidate slabs, 6 runs: from 12 s (at most 96 atoms) to 17 min (at most 200 atoms, 9 faces) on 16 vCPUs, summing to 28 min.", "r²SCAN single point, 11 runs (spin-polarised): from 23 s (60 atoms, 45 k-points) to 28 min (120 atoms, 60 k-points, cell with vacuum) on 16 vCPUs, summing to 83 min.", "r²SCAN single point, 4 runs (60 atoms, spin-polarised): from 7 s (300 k-points) to 11 s (60 k-points, cell with vacuum) on one H100 GPU, summing to 35 s.", "r²SCAN single point, 4 runs (spin-polarised, cell with vacuum): from 26 min (180 atoms, 40 k-points) to 61 min (240 atoms, 20 k-points) on 32 vCPUs (Intel Xeon), summing to 2.4 h.", "r²SCAN relaxation in a fixed cell, 9 runs (spin-polarised, cell with vacuum): from 83 s (60 atoms, 12 k-points, 9 steps) to 18 min (120 atoms, 28 k-points, 9 steps) on 16 vCPUs, summing to 88 min.", "r²SCAN relaxation in a fixed cell, 3 runs (spin-polarised, cell with vacuum): from 14 min (180 atoms, 21 k-points, 7 steps) to 58 min (240 atoms, 12 k-points, 8 steps) on 32 vCPUs (Intel Xeon), summing to 1.8 h.", "r²SCAN single point with band energies, 4 runs (spin-polarised): from 20 s (60 atoms, 8 k-points, bands at 1 k-point) to 15 min (120 atoms, 60 k-points, bands at 18 k-points, cell with vacuum) on 16 vCPUs (AMD EPYC), summing to 29 min.", "HSE06 single point with band energies, 3 runs (60 atoms, 8 k-points, spin-polarised): from 40 s (bands at 3 k-points) to 1.7 min (bands at 4 k-points) on 32 vCPUs (AMD EPYC), summing to 3.7 min.", "PBEsol+U single point, 6 runs (60 atoms, 4 k-points, spin-polarised): 19 to 31 s each on 4 vCPUs (AMD EPYC), summing to 2.5 min.", "PBEsol+U search for the lowest filling of the orbitals (60 atoms, 4 k-points, spin-polarised, light settings): 3.2 min on 16 vCPUs (AMD EPYC).", "HSE06 single point, 2 runs (60 atoms, 8 k-points, spin-polarised, cell with vacuum): 11 to 22 min each on 16 vCPUs.", "HSE06 single point (120 atoms, 8 k-points, spin-polarised, cell with vacuum): 51 min on 32 vCPUs (Intel Xeon).", "Together these used 232 vCPU-hours and 35 s of an H100.", "These runs were for 4 cuts of its faces together."]}}